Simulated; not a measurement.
{"formula": "Li2USnCl8", "space_group": "P-1", "property": "Mössbauer parameters", "of": {"nucleus": "119Sn"}, "method": {"name": "r²SCAN", "program": "dft", "known_error": "In our tests its isomer shifts missed 27 measured ones by 0.12 mm/s on average, and its splittings were typically a quarter off, and too large for tin(II)."}, "notes": ["The parameters are for atoms at rest. Velocities are for the γ ray of 23.87 keV. They are calculated without the U, on the structure and in the magnetic order that r²SCAN+U gave. The splitting has the sign of eQVzz, for the excited level's tabulated quadrupole moment Q of −132 mb (Stone, IAEA, INDC(NDS)-0833, 2021).", "The hyperfine field rests on the calculated magnetic order, leaves out its orbital and dipolar parts, and isn't given as a value. At Sb in Pd₂MnSb it was 15% too large (Phys. Rev. C 13, OSTI 7362589).", "The isomer shift is against CaSnO₃ or SnO₂, from the density at the nucleus by a straight line that is fitted to the measured shifts of 27 sites. How well it ranks similar crystals hasn't been tested.", "Spin–orbit coupling is left out, which can move the gradients at and beside U and Sn. In our tests it moved some heavy elements' by next to nothing, and Bi's in Bi₂Se₃ by over half.", "The gradients are those of the magnetic state, whose order, uneven filling of the orbitals or slight distortion can give a site a gradient or an asymmetry that the structure's symmetry forbids.", "The remaining notes are on the crystal's structure and ground state.", "The ground state's moments on uranium are the spins alone, without the orbital moments that spin–orbit coupling brings. The real moments on uranium, and their order, may be quite different, or they may vanish.", "In our tests on UO₂, CeO₂ and CeF₃, the gap in r²SCAN+U was about 1 to 3 eV too narrow (against the measured gaps in Chen and Kaltsoyannis, J. Phys. Chem. C 126, 11426, 2022; Lukens et al., Chemical Science, 2023; and Itoh et al., Journal of Luminescence, 2009).", "r²SCAN+U can choose the wrong magnetic order, or give one to a crystal that really has none."], "caution": "The crystal's structure or ground state is in some doubt; see the notes after the results.", "values": {"sites": {"Sn": {"isomer_shift_mm_per_s": 4.35, "quadrupole_splitting_mm_per_s": 0.81, "Vzz_1e21_V_per_m2": -9.35, "asymmetry": 0.54, "Vzz_axis": "towards a neighbouring Cl", "contact_hyperfine_field_T": null}}}, "structure": {"cell": {"a": 6.456, "b": 6.639, "c": 8.515, "alpha": 107.36, "beta": 90.18, "gamma": 101.28}, "sites": [["Li", "2i", 0.4523, 0.6398, 0.6715], ["U", "1a", 0, 0, 0], ["Sn", "1b", 0, 0, 0.5], ["Cl", "2i", 0.1114, 0.7726, 0.1783], ["Cl", "2i", 0.1132, 0.7555, 0.7086], ["Cl", "2i", 0.3739, 0.2494, 0.0598], ["Cl", "2i", 0.3992, 0.2645, 0.5533]], "relaxed_in": "r²SCAN+U (U = 1 eV on uranium)", "starting_structure": "a calculated one from the Alexandria database"}, "ground_state": {"method": "r²SCAN+U", "program": "dft", "energy_above_hull_meV_per_atom": 36, "magnetic_order": "ferromagnetic", "kind_of_order_is_decided_in_this_method": false}, "notes_on_the_results": {"notes": ["At Sn the calculation gives a contact hyperfine field of −5.9 T, counted as positive along the crystal's net spin moment.", "By Löwdin's projections, Sn's valence shell holds 1.95 s and 1.24 p electrons, of which the p orbital along the axis of Vzz holds 0.46 electrons, and the two across it 0.39 each on average. These counts move charge from anions to cations, so they compare only between sites with like neighbours, and to about 0.03 electron. In our tests an imbalance of under 0.2 electron followed the gradient poorly. In a few test crystals an s electron was worth about +3.6 mm/s of shift, and a p electron −0.4.", "The remaining notes are on the crystal's structure and ground state.", "The magnetic order is undecided, since the lowest states are too close to rank with confidence.", "The gap depends on the order: in r²SCAN+U and on the same k-points, another state, with opposed spins and no net moment, has a gap that is 0.08 eV wider.", "The electrons with a U may settle in several states, and this is the lowest that a search found in this cell."]}, "run_times": {"this_property": ["r²SCAN single point (12 atoms, 36 k-points, spin-polarised): 2.5 min on 4 vCPUs (Intel Xeon).", "r²SCAN single point, 2 runs (12 atoms, 120 k-points, spin-polarised): 57 to 95 s each on 16 vCPUs (Intel Xeon).", "r²SCAN single point with electric field gradients (12 atoms, 120 k-points, spin-polarised): 86 s on 16 vCPUs (Intel Xeon).", "Together these used 73 vCPU-minutes."]}}